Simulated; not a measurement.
{"material": "monolayer WSSe (Se side down) on Fe(110)", "family": "contacts to monolayer semiconductors", "design": {"channel": "Se-down-WSSe", "contact": "Fe", "face": null}, "system": "monolayer WSSe (Se side down) on Fe(110)", "channel": "WSSe (Se side down)", "contact": "Fe", "contact_structure": "bcc", "contact_face": "(110)", "method": "One unstrained sheet on a slab of the contact, relaxed in r²SCAN+rVV10 by our DFT code, with 0.1 eV of Gaussian smearing, from a structure that the learned potential PET-MAD had chosen and relaxed. The free sheet's HSE06 band edges, with spin–orbit shifts from r²SCAN in VASP, are placed by the electrostatic potential at the sheet's innermost atoms. The values are the cells' weighted mean.", "check_against_measurements": {"summary": "Against published spectra of 18 monolayers on clean conductors (such as those of Bruix et al.), hole barriers were 0.20 eV off (root mean square, and 0.64 at worst), and the change from one channel to another 0.13 eV off, while three monolayer transistors' electron barriers (Xing et al. and Liu et al.) were 0.16 to 0.63 eV under the calculated ones. The change from one contact to another is much less sure: in those spectra it was 0.23 eV off, no better than predicting no change (0.20), and in devices, mostly of thicker flakes that were calculated as one sheet, it was 0.34 eV off against 0.42, a gain that rests on one laboratory's series, with only 5 of 14 large calculated changes measured at half their size or more. One more measured contact gave no result, as its relaxation didn't settle. A later comparison, with one spectrum each of MoSSe, WSSe, PtTe₂, phosphorene, arsenene and PbI₂ (such as that of Sakano et al.), was worse: their hole barriers were 0.38 eV off (0.73 for phosphorene), and a change of channel 0.41 eV, against 0.73 for predicting none. Beyond those, only the dichalcogenides of Mo and W, PtSe₂, InSe and GaSe were compared. The other properties, the metallic compounds and most of the other contacts weren't.", "properties": {"electron barrier": {"bar": "missed, with an error of 0.23 eV in a change of contact in spectra, against 0.20 for predicting no change, though it met the bar in devices and, over all the spectra, for a change of channel", "least_change_taken_as_resolved": "0.45 eV"}, "hole barrier": {"bar": "missed, with an error of 0.23 eV in a change of contact in spectra, against 0.20 for predicting no change, though it met the bar in devices and, over all the spectra, for a change of channel", "least_change_taken_as_resolved": "0.45 eV"}}, "failed": {"a barrier's change between two contacts, against spectra": "an error in a change of 0.23 eV, against a bar of 0.40 and 0.20 for predicting no change, though it beat that against devices"}}, "limits": "This is an ideal, clean and static contact to an undoped sheet, unlike a metal that is evaporated straight onto one. The free sheet's edges are moved rigidly, which leaves out the contact's screening of the gap and the mixing of their states. Barriers read from transistors can be far lower. Only pure Fe, Co and Ni have spin, and no charge density wave is looked for, though a contact's free top layer can relax into one. The sheet can shift one thin slab's work function by up to about 0.3 eV.", "notes": ["its edges are moved with the potential at its middle, so once carriers enter a band that lies on one side, the barriers can be off by about 0.3 eV"], "caution": "Some of these results are doubtful; see the notes after them.", "definitions": "The electron barrier is the sheet's conduction edge less the Fermi level, and the hole barrier the Fermi level less its valence edge. The spacing is between the two facing planes of atoms. The work of separation parts the two without letting either relax.", "free_sheet": {"structure": "Janus 2H", "lattice_A": [3.233, 3.233], "ionisation_energy_eV": 5.216, "electron_affinity_eV": 3.286}, "values": {"electron_barrier_eV": 0.936, "hole_barrier_eV": 0.994, "work_function_of_slab_underside_eV": 5.061, "vacuum_level_change_on_adding_sheet_eV": -0.156, "rigid_work_of_separation_J_per_m2": 1.166, "spacing_between_outer_planes_A": 2.365}, "cells": [{"contact_thickness": "5 planes", "contact_strains": [0.0002, -0.02], "area_A2": 45.26, "weight": 0.5, "values": {"electron_barrier_eV": 0.94, "hole_barrier_eV": 0.99, "work_function_of_slab_underside_eV": 5.063, "vacuum_level_change_on_adding_sheet_eV": -0.154, "rigid_work_of_separation_J_per_m2": 1.173, "spacing_between_outer_planes_A": 2.359}, "largest_force_eV_per_A": 0.022, "structure_from_learned_potential": {"cell_A": [[0.0, 5.6, 0.0], [-8.082, -2.8, 0.0], [0.0, 0.0, 26.891]], "symbols": ["W", "S", "Se", "W", "S", "Se", "W", "S", "Se", "W", "S", "Se", "W", "S", "Se", "Fe", "Fe", "Fe", "Fe", "Fe", "Fe", "Fe", "Fe", "Fe", "Fe", "Fe", "Fe", "Fe", "Fe", "Fe", "Fe", "Fe", "Fe", "Fe", "Fe", "Fe", "Fe", "Fe", "Fe", "Fe", "Fe", "Fe", "Fe", "Fe", "Fe", "Fe", "Fe", "Fe", "Fe", "Fe", "Fe", "Fe", "Fe", "Fe", "Fe"], "positions_A": [[-14.671, 2.846, 18.362], [-14.672, 4.726, 19.864], [-14.668, 4.7, 16.65], [-11.432, 2.839, 18.374], [-11.446, 4.712, 19.892], [-11.389, 4.684, 16.635], [-13.038, 5.645, 18.332], [-13.053, 7.499, 19.881], [-13.06, 7.542, 16.626], [-8.221, 2.844, 18.327], [-8.203, 4.696, 19.879], [-8.198, 4.743, 16.621], [-9.822, 5.64, 18.375], [-9.809, 7.514, 19.89], [-9.869, 7.476, 16.625], [-6.63, -1.487, 14.284], [-4.657, -0.15, 14.358], [-6.65, 1.542, 14.35], [-0.604, 0.118, 14.307], [-2.664, 1.44, 14.372], [-4.587, 2.865, 14.28], [-0.543, 2.651, 14.347], [-2.512, 4.26, 14.331], [-6.062, 2.8, 12.545], [-4.041, -1.4, 12.545], [-6.062, 0.0, 12.545], [-8.082, 1.4, 12.545], [-2.021, 0.0, 12.545], [-4.041, 1.4, 12.545], [0.0, 1.4, 12.545], [-2.021, 2.8, 12.545], [-6.062, 1.4, 10.625], [-4.041, 2.8, 10.625], [-6.062, -1.4, 10.625], [-8.082, 0.0, 10.625], [-2.021, 4.2, 10.625], [-4.041, 0.0, 10.625], [-8.082, 2.8, 10.625], [-2.021, 1.4, 10.625], [-6.062, 0.0, 8.76], [-4.041, 1.4, 8.76], [-6.062, 2.8, 8.76], [-8.082, -1.4, 8.76], [-2.021, 2.8, 8.76], [-4.041, -1.4, 8.76], [-8.082, 1.4, 8.76], [-2.021, 0.0, 8.76], [-6.062, -1.4, 7.0], [-4.041, 0.0, 7.0], [-6.062, 1.4, 7.0], [-8.082, -2.8, 7.0], [-2.021, 1.4, 7.0], [-4.041, 2.8, 7.0], [-8.082, 0.0, 7.0], [-2.021, 4.2, 7.0]]}, "structure_after_dft": {"cell_A": [[0.0, 5.6, 0.0], [-8.082, -2.8, 0.0], [0.0, 0.0, 26.891]], "symbols": ["W", "S", "Se", "W", "S", "Se", "W", "S", "Se", "W", "S", "Se", "W", "S", "Se", "Fe", "Fe", "Fe", "Fe", "Fe", "Fe", "Fe", "Fe", "Fe", "Fe", "Fe", "Fe", "Fe", "Fe", "Fe", "Fe", "Fe", "Fe", "Fe", "Fe", "Fe", "Fe", "Fe", "Fe", "Fe", "Fe", "Fe", "Fe", "Fe", "Fe", "Fe", "Fe", "Fe", "Fe", "Fe", "Fe", "Fe", "Fe", "Fe", "Fe"], "positions_A": [[-14.555, 2.379, 18.698], [-14.563, 4.247, 20.217], [-14.548, 4.231, 16.978], [-11.327, 2.381, 18.691], [-11.329, 4.246, 20.216], [-11.317, 4.249, 16.941], [-12.946, 5.18, 18.692], [-12.943, 7.046, 20.216], [-12.955, 7.048, 16.944], [-8.095, 2.375, 18.678], [-8.095, 4.241, 20.207], [-8.095, 4.262, 16.917], [-9.717, 5.178, 18.697], [-9.71, 7.047, 20.216], [-9.723, 7.031, 16.978], [-6.033, -1.405, 14.578], [-4.051, 0.002, 14.61], [-6.092, 1.402, 14.582], [0.003, 0.005, 14.627], [-2.043, 1.396, 14.576], [-4.027, 2.802, 14.609], [0.003, 2.793, 14.578], [-1.99, 4.201, 14.581], [-6.062, 2.8, 12.564], [-4.041, -1.4, 12.564], [-6.062, 0.0, 12.564], [-8.082, 1.4, 12.564], [-2.021, 0.0, 12.564], [-4.041, 1.4, 12.564], [0.0, 1.4, 12.564], [-2.021, 2.8, 12.564], [-6.062, 1.4, 10.532], [-4.041, 2.8, 10.532], [-6.062, -1.4, 10.532], [-8.082, 0.0, 10.532], [-2.021, 4.2, 10.532], [-4.041, 0.0, 10.532], [-8.082, 2.8, 10.532], [-2.021, 1.4, 10.532], [-6.062, 0.0, 8.502], [-4.041, 1.4, 8.502], [-6.062, 2.8, 8.502], [-8.082, -1.4, 8.502], [-2.021, 2.8, 8.502], [-4.041, -1.4, 8.502], [-8.082, 1.4, 8.502], [-2.021, 0.0, 8.502], [-6.062, -1.4, 6.488], [-4.041, 0.0, 6.488], [-6.062, 1.4, 6.488], [-8.082, -2.8, 6.488], [-2.021, 1.4, 6.488], [-4.041, 2.8, 6.488], [-8.082, 0.0, 6.488], [-2.021, 4.2, 6.488]]}}, {"contact_thickness": "6 planes", "contact_strains": [0.0002, -0.02], "area_A2": 45.26, "weight": 0.5, "values": {"electron_barrier_eV": 0.931, "hole_barrier_eV": 0.999, "work_function_of_slab_underside_eV": 5.06, "vacuum_level_change_on_adding_sheet_eV": -0.158, "rigid_work_of_separation_J_per_m2": 1.159, "spacing_between_outer_planes_A": 2.371}, "largest_force_eV_per_A": 0.023, "structure_from_learned_potential": {"cell_A": [[0.0, 5.6, 0.0], [-8.082, -2.8, 0.0], [0.0, 0.0, 28.752]], "symbols": ["W", "S", "Se", "W", "S", "Se", "W", "S", "Se", "W", "S", "Se", "W", "S", "Se", "Fe", "Fe", "Fe", "Fe", "Fe", "Fe", "Fe", "Fe", "Fe", "Fe", "Fe", "Fe", "Fe", "Fe", "Fe", "Fe", "Fe", "Fe", "Fe", "Fe", "Fe", "Fe", "Fe", "Fe", "Fe", "Fe", "Fe", "Fe", "Fe", "Fe", "Fe", "Fe", "Fe", "Fe", "Fe", "Fe", "Fe", "Fe", "Fe", "Fe", "Fe", "Fe", "Fe", "Fe", "Fe", "Fe", "Fe", "Fe"], "positions_A": [[-12.658, 1.448, 20.223], [-12.66, 3.328, 21.725], [-12.656, 3.301, 18.511], [-9.42, 1.441, 20.235], [-9.434, 3.314, 21.752], [-9.377, 3.285, 18.495], [-11.026, 4.246, 20.193], [-11.041, 6.1, 21.742], [-11.047, 6.143, 18.487], [-6.209, 1.445, 20.187], [-6.192, 3.297, 21.74], [-6.185, 3.344, 18.481], [-7.81, 4.242, 20.235], [-7.796, 6.115, 21.75], [-7.857, 6.077, 18.485], [-6.613, -1.552, 16.207], [-4.637, 0.145, 16.211], [-6.674, 1.52, 16.168], [-0.652, 0.04, 16.233], [-2.574, 1.466, 16.139], [-4.618, 2.709, 16.144], [-0.5, 2.863, 16.192], [-2.646, 4.046, 16.219], [-6.062, 2.8, 14.401], [-4.041, -1.4, 14.401], [-6.062, 0.0, 14.401], [-8.082, 1.4, 14.401], [-2.021, 0.0, 14.401], [-4.041, 1.4, 14.401], [0.0, 1.4, 14.401], [-2.021, 2.8, 14.401], [-6.062, 1.4, 12.489], [-4.041, 2.8, 12.489], [-6.062, -1.4, 12.489], [-8.082, 0.0, 12.489], [-2.021, 4.2, 12.489], [-4.041, 0.0, 12.489], [-8.082, 2.8, 12.489], [-2.021, 1.4, 12.489], [-6.062, 0.0, 10.632], [-4.041, 1.4, 10.632], [-6.062, 2.8, 10.632], [-8.082, -1.4, 10.632], [-2.021, 2.8, 10.632], [-4.041, -1.4, 10.632], [-8.082, 1.4, 10.632], [-2.021, 0.0, 10.632], [-6.062, -1.4, 8.764], [-4.041, 0.0, 8.764], [-6.062, 1.4, 8.764], [-8.082, -2.8, 8.764], [-2.021, 1.4, 8.764], [-4.041, 2.8, 8.764], [-8.082, 0.0, 8.764], [-2.021, 4.2, 8.764], [-6.062, 2.8, 7.0], [-4.041, -1.4, 7.0], [-6.062, 0.0, 7.0], [-8.082, 1.4, 7.0], [-2.021, 0.0, 7.0], [-4.041, 1.4, 7.0], [-8.082, -1.4, 7.0], [-2.021, 2.8, 7.0]]}, "structure_after_dft": {"cell_A": [[0.0, 5.6, 0.0], [-8.082, -2.8, 0.0], [0.0, 0.0, 28.752]], "symbols": ["W", "S", "Se", "W", "S", "Se", "W", "S", "Se", "W", "S", "Se", "W", "S", "Se", "Fe", "Fe", "Fe", "Fe", "Fe", "Fe", "Fe", "Fe", "Fe", "Fe", "Fe", "Fe", "Fe", "Fe", "Fe", "Fe", "Fe", "Fe", "Fe", "Fe", "Fe", "Fe", "Fe", "Fe", "Fe", "Fe", "Fe", "Fe", "Fe", "Fe", "Fe", "Fe", "Fe", "Fe", "Fe", "Fe", "Fe", "Fe", "Fe", "Fe", "Fe", "Fe", "Fe", "Fe", "Fe", "Fe", "Fe", "Fe"], "positions_A": [[-12.555, 0.97, 20.657], [-12.563, 2.838, 22.178], [-12.549, 2.824, 18.938], [-9.326, 0.971, 20.651], [-9.329, 2.837, 22.177], [-9.318, 2.841, 18.902], [-10.946, 3.771, 20.653], [-10.943, 5.638, 22.177], [-10.954, 5.638, 18.905], [-6.095, 0.966, 20.641], [-6.095, 2.833, 22.167], [-6.096, 2.852, 18.878], [-7.717, 3.771, 20.657], [-7.71, 5.638, 22.178], [-7.722, 5.623, 18.939], [-6.063, -1.408, 16.528], [-4.073, 0.0, 16.531], [-6.061, 1.407, 16.574], [-0.025, -0.005, 16.525], [-2.009, 1.402, 16.558], [-4.012, 2.796, 16.528], [0.029, 2.797, 16.53], [-2.03, 4.204, 16.556], [-6.062, 2.8, 14.503], [-4.041, -1.4, 14.503], [-6.062, 0.0, 14.503], [-8.082, 1.4, 14.503], [-2.021, 0.0, 14.503], [-4.041, 1.4, 14.503], [0.0, 1.4, 14.503], [-2.021, 2.8, 14.503], [-6.062, 1.4, 12.465], [-4.041, 2.8, 12.465], [-6.062, -1.4, 12.465], [-8.082, 0.0, 12.465], [-2.021, 4.2, 12.465], [-4.041, 0.0, 12.465], [-8.082, 2.8, 12.465], [-2.021, 1.4, 12.465], [-6.062, 0.0, 10.427], [-4.041, 1.4, 10.427], [-6.062, 2.8, 10.427], [-8.082, -1.4, 10.427], [-2.021, 2.8, 10.427], [-4.041, -1.4, 10.427], [-8.082, 1.4, 10.427], [-2.021, 0.0, 10.427], [-6.062, -1.4, 8.391], [-4.041, 0.0, 8.391], [-6.062, 1.4, 8.391], [-8.082, -2.8, 8.391], [-2.021, 1.4, 8.391], [-4.041, 2.8, 8.391], [-8.082, 0.0, 8.391], [-2.021, 4.2, 8.391], [-6.062, 2.8, 6.371], [-4.041, -1.4, 6.371], [-6.062, 0.0, 6.371], [-8.082, 1.4, 6.371], [-2.021, 0.0, 6.371], [-4.041, 1.4, 6.371], [-8.082, -1.4, 6.371], [-2.021, 2.8, 6.371]]}}], "notes_on_the_results": {"notes": ["the sheet is polar, so its ionisation energy and affinity are those of the side that faces the contact; on the free sheet's far side the vacuum level differs from that side's by +0.71 eV, in r²SCAN", "the sheet is chemically bound, by over 1 J/m², so mixed states may lie in its gap, and the barriers only say where the free sheet's edges would lie"]}, "run_times": ["starting structure from the learned potential PET-MAD, 2 runs (55 to 63 atoms): 42 to 64 s each on 16 vCPUs (AMD EPYC).", "r²SCAN+rVV10 relaxation in our DFT code, 2 runs (55 to 63 atoms): 880 to 990 s each on 60 vCPUs (AMD EPYC).", "r²SCAN+rVV10 single point in our DFT code, 2 runs (55 to 63 atoms): 442 to 1,051 s each on 60 vCPUs (AMD EPYC).", "r²SCAN+rVV10 single points on the whole and its two parts in our DFT code, 2 runs (55 to 63 atoms): 182 to 527 s each on 60 vCPUs (AMD EPYC, Intel Xeon)."]}